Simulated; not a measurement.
{"formula": "K2Pb3F8", "space_group": "C2/m", "property": "band gap", "method": {"name": "HSE06, without phonons or spin–orbit coupling, but for the values that name the coupling", "program": "dft", "known_error": "In our tests on ten halides of Tl or Pb, HSE06 without spin–orbit coupling missed the measured gap by 0.3 eV on average, either way."}, "notes": ["The change that spin–orbit coupling makes to the gap is from HSE06 made self-consistent with it.", "In our tests on five halides of Tl or Pb, HSE06's gap with the coupling was 0.4 to 1.0 eV narrower than the measured one.", "Coordinates of k are in the reciprocal axes of the conventional cell."], "structure": {"cell": {"a": 12.707, "b": 7.68, "c": 6.339, "beta": 112.56}, "sites": [["K", "4i", 0.2838, 0, 0.8577], ["Pb", "2a", 0, 0, 0], ["Pb", "4h", 0, 0.2621, 0.5], ["F", "4i", 0.1042, 0, 0.4259], ["F", "4i", 0.405, 0, 0.5995], ["F", "8j", 0.1173, 0.2134, 0.902]], "relaxed_in": "r²SCAN", "starting_structure": "a calculated one from the Alexandria database"}, "values": {"band_gap_eV": 4.49, "gap_type": "indirect", "valence_top_at": "zone-boundary point k = (0.5, 0.5, 0)", "conduction_bottom_at": "zone-boundary point k = (1, 0, 0)", "least_direct_gap_eV": 4.58, "least_direct_gap_at": "zone-boundary point k = (1, 0, 0)", "band_gap_with_spin_orbit_eV": 4.23, "least_direct_gap_with_spin_orbit_eV": 4.33}, "ground_state": {"method": "r²SCAN", "program": "dft", "energy_above_hull_meV_per_atom": 90, "band_gap_eV": 3.66, "band_gap_with_spin_orbit_eV": 3.4, "magnetic_order": "none"}, "run_times": {"this_property": ["HSE06 single point with band energies, 2 runs (13 atoms): 11 s (16 k-points, bands at 2 k-points) and 17 s (3×3×3 k-mesh, bands at 6 k-points) on 16 vCPUs (Intel Xeon).", "HSE06+SOC single point with band energies (13 atoms, 16 k-points, bands at 2 k-points): 50 s on 16 vCPUs (AMD EPYC).", "Together these used 21 vCPU-minutes."]}}